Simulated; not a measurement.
{"formula": "Tl2LaCeS4", "space_group": "P2/m", "property": "orbital make-up of the electronic states", "method": {"name": "r²SCAN+rVV10, with Löwdin's projections of the states", "program": "our DFT code", "known_error": "In our tests on 61 crystals, our DFT code and VASP agreed within 0.05 eV on a centre and 1 point on a share nine times in ten, but another choice of orbitals often changes a share by 10 to 60% of itself, and typically moves a centre by 0.1 eV, or by 0.3 for an early metal's d and 0.7 for a metal's p."}, "notes": ["Our DFT code projects the states on free atoms' orbitals, made orthogonal by Löwdin's method, and our own script averages over energy, so counts and shares are approximate.", "A shell's centre is the mean energy of the middle 80% of its filled states, over all its element's atoms, and its marks are the means around their 10% and 90% points. Its count includes its share of the bonds, so a formally empty shell has one too.", "Energies are from the valence-band top, and states are counted down to −12 eV, or −17 for Tl 6s, Tl 6p, La 5d, Ce 5d and S 3p. A shell may have gaps between its marks, so its centre is a mean and needn't be a level. Weight in a distant band can pull a mark far out, and the centre too.", "The shares of the highest filled and the lowest empty state are means over any states that are degenerate with them. Those within 0.3 eV can differ, since a flatter band nearby can outweigh that state.", "The rest of the states lies in shells that aren't named, such as most elements' outer s, or in no orbital, as between the atoms. Most metals' empty p shells aren't projected on, so their neighbours' counts and shares take in part of that weight.", "The d shells of La and Ce are wide enough to take in part of the neighbours' states, so their weight in the filled states can be too high.", "The f shell of La is empty in the free atom, so its count is mixed in from other states, and its weight in the filled states depends much on the projection.", "These states are calculated without spin–orbit coupling, which would split Ce 4f and Tl 6p.", "The remaining notes are on the crystal's structure and ground state.", "r²SCAN leaves the 4f electron of trivalent Ce at the Fermi level, which can make an insulator a metal. A partly filled 4f shell has several states in r²SCAN, and a calculation can end in one that is up to 0.1 eV per atom above the lowest.", "r²SCAN+rVV10 can choose the wrong magnetic order, or give one to a crystal that really has none."], "caution": "The crystal's structure or ground state is in some doubt; see the notes after the results.", "structure": {"cell": {"a": 7.32, "b": 4.226, "c": 7.761, "beta": 108.33}, "sites": [["Tl", "1a", 0, 0, 0], ["Tl", "1e", 0.5, 0.5, 0], ["La", "1f", 0, 0.5, 0.5], ["Ce", "1g", 0.5, 0, 0.5], ["S", "2m", 0.2387, 0, 0.7079], ["S", "2n", 0.267, 0.5, 0.293]], "relaxed_in": "r²SCAN+rVV10", "starting_structure": "a calculated one from the Alexandria database"}, "values": {"filled_shells": {"Tl 6s": {"electrons_per_atom": 1.9, "centre_eV": -5.26, "lower_mark_eV": -6.6, "upper_mark_eV": -2.0}, "Tl 6p": {"electrons_per_atom": 0.9, "centre_eV": null, "lower_mark_eV": null, "upper_mark_eV": -2.7}, "La 5d": {"electrons_per_atom": 1.7, "centre_eV": null, "lower_mark_eV": null, "upper_mark_eV": -2.3}, "La 4f": {"electrons_per_atom": 0.2, "centre_eV": -2.57, "lower_mark_eV": -3.8, "upper_mark_eV": -1.8}, "Ce 5d": {"electrons_per_atom": 1.7, "centre_eV": null, "lower_mark_eV": null, "upper_mark_eV": -2.3}, "Ce 4f": {"electrons_per_atom": 1.2, "centre_eV": -0.3, "lower_mark_eV": -2.5, "upper_mark_eV": 0.0}, "S 3p": {"electrons_per_atom": 4.6, "centre_eV": -3.1, "lower_mark_eV": -4.5, "upper_mark_eV": -2.1}}, "shares_within_0.3_eV_of_the_valence_band_top_percent": {"Ce 4f": 98}, "shares_within_0.3_eV_of_the_conduction_band_bottom_percent": {"Ce 4f": 82, "La 5d": 5, "Tl 6p": 4, "Ce 5d": 4, "S 3p": 2, "La 4f": 1, "the rest": 2}, "shares_of_the_highest_filled_state_percent": {"Ce 4f": 100}, "shares_of_the_lowest_empty_state_percent": {"Ce 4f": 77, "La 5d": 13, "Tl 6p": 7, "S 3p": 1, "the rest": 2}, "other_spins_edge_below_the_valence_band_top_eV": 1.05, "other_spins_edge_above_the_conduction_band_bottom_eV": 0.35, "top_and_bottom_have_opposite_spins": false}, "ground_state": {"method": "r²SCAN+rVV10", "program": "our DFT code", "energy_above_hull_meV_per_atom": 5, "magnetic_order": "ferromagnetic", "kind_of_order_is_decided_in_this_method": false}, "notes_on_the_results": {"notes": ["Part of Tl 6p lies far down, among the s bands, which pull its lower mark down to −12.7 eV, and can pull its centre too, which comes out at −4.90 eV, so neither is given as a value.", "Part of La 5d lies far down, among the s bands, which pull its lower mark down to −12.5 eV, and can pull its centre too, which comes out at −4.40 eV, so neither is given as a value.", "Part of Ce 5d lies far down, among the s bands, which pull its lower mark down to −12.5 eV, and can pull its centre too, which comes out at −4.40 eV, so neither is given as a value.", "The remaining notes are on the crystal's structure and ground state.", "The magnetic order is undecided, since the lowest states are too close to rank with confidence.", "Beside the open 4f shell of trivalent Ce, the gap in r²SCAN+rVV10 usually opens at the 4f levels, and one of this size was typically a third of HSE06's in our tests."]}, "run_times": {"this_property": ["Our DFT code, r²SCAN+rVV10 single point with density of states (8 atoms, 140 k-points, 832-point k-mesh for the density of states, spin-polarised): 89 s on 16 vCPUs (Intel Xeon)."]}}